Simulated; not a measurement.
{"formula": "RbSrErBr6", "space_group": "P-31c", "property": "band gap", "method": {"name": "HSE06, without phonons or spin–orbit coupling", "program": "our DFT code"}, "notes": ["Real 4f levels can lie within the gap, and absorb light below it.", "Coordinates of k are in the reciprocal axes of the conventional cell.", "The remaining notes are on the crystal's structure and ground state.", "Er is calculated as trivalent, with its 4f electrons held in the core, so their moment and levels are left out. Its PAW file is pslibrary's, regenerated with an added f projector that was set by agreement with VASP."], "structure": {"cell": {"a": 7.61, "c": 13.783}, "sites": [["Rb", "2b", 0, 0, 0], ["Sr", "2c", "1/3", "2/3", 0.25], ["Er", "2d", "2/3", "1/3", 0.25], ["Br", "12i", 0.0264, 0.3857, 0.6322]], "relaxed_in": "r²SCAN+rVV10", "starting_structure": "a calculated one from the Alexandria database"}, "values": {"band_gap_eV": 5.97, "gap_type": "direct", "valence_top_at": "Γ", "conduction_bottom_at": "Γ", "least_direct_gap_eV": 5.97}, "ground_state": {"method": "r²SCAN+rVV10", "program": "our DFT code", "energy_above_hull_meV_per_atom": 33, "band_gap_eV": 5.23, "magnetic_order_without_4f_moments": "none"}, "notes_on_the_results": {"notes": ["The valence bands are as high at a point near k = (0.2, 0, 0), to within 0.01 eV.", "The conduction bands are as low at M, to within 0.01 eV."], "on_the_method": {"known_error": "In our tests on ten ionic halides to which it gave 4 to 6 eV, HSE06 was 1.1 to 2.6 eV narrower than the measured band gap."}}, "run_times": {"this_property": ["Our DFT code, HSE06 single point with band energies (18 atoms, 12 k-points, bands at 4 k-points): 3.4 min on 16 vCPUs (Intel Xeon)."]}}